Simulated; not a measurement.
{"formula": "Y12Fe6In", "space_group": "Im-3", "property": "relaxed structure and formation energy", "method": {"name": "r²SCAN", "program": "dft", "known_error": "On magnetic metals in our tests, it missed measured formation enthalpies by 0.08 eV per atom and volumes by 2% on average. Its competing phases and elements may have used any of our builds. Put on one zero, their energies agreed within 0.13 meV per atom in nine of ten, but about one magnetic run in fifty ended in another state."}, "notes": ["A learned potential took the relaxation's first steps, and DFT finished it. No distortion of lower symmetry was looked for, except any that an order of spins or orbitals brings, so the crystal may be unstable against one.", "The hull is built from a list of measured and predicted phases of these elements, in the same method. Most of those were relaxed by a learned potential and then loosely by DFT, which in a few left the potential's cell as it was.", "In our tests the cohesive energies of 22 transition metals missed by 0.4 eV per atom on average, and a compound carries its elements' errors in proportion.", "The states at the Fermi level are averaged over about 0.1 eV.", "The formation energy is relative to hcp Y (ferromagnetic in r²SCAN, unlike the real metal; the moments lower that metal by about 40 meV per Y atom), ferromagnetic bcc Fe and tetragonal In.", "Our list of phases has no other structure of this formula, so none was compared.", "r²SCAN puts the magnetic metals Cr, Fe and Co too low in energy beside many of their compounds, so one that has been made can seem unstable, most of all where that element is among its competing phases. In our tests, the formation energies of CoSb, Co₂P, Zr₂Co, HfCo₂, FeGe, FeSi and Cr₃Si lay about 0.1 to 0.2 eV per atom above measured ones, but those of Pt's alloys with Cr or Fe (CrPt₃, FePt, FePt₃ and Fe₃Pt) lay about as far below.", "r²SCAN can give a metal moments that are too large, or that the real one lacks, and can choose the wrong order."], "structure": {"cell": {"a": 9.839}, "sites": [["Y", "24g", 0, 0.193, 0.2963], ["Fe", "12e", 0.1112, 0, 0.5], ["In", "2a", 0, 0, 0]], "relaxed_in": "r²SCAN", "before_relaxation": {"source": "a calculated one from the Alexandria database", "space_group": "Im-3", "cell": {"a": 9.762}, "sites": [["Y", "24g", 0, 0.1946, 0.298], ["Fe", "12e", 0.1088, 0, 0.5], ["In", "2a", 0, 0, 0]]}}, "values": {"formation_energy_eV_per_atom": -0.013, "energy_above_hull_meV_per_atom": 83, "cohesive_energy_eV_per_atom": 4.22, "band_gap_eV": 0.0, "states_at_fermi_level_per_eV_per_atom": 0.84, "unenhanced_sommerfeld_coefficient_mJ_per_K2_per_mol_of_atoms": 1.98, "density_g_per_cm3": 5.29, "volume_Å3_per_atom": 25.07, "magnetic_order": "ferromagnetic", "kind_of_order_is_decided_in_this_method": true, "net_moment_μB_per_formula_unit": 8.97, "dimensions_of_bonding": 3, "is_polar": false, "nearest_neighbours_Å": {"Fe–Fe": 2.19, "Y–Fe": 2.78, "Y–In": 3.48}, "neighbours": {"Y": "4 Fe (1 at 2.78, 2 at 2.97 and 1 at 3.53 Å), 1 In at 3.48 Å and 8 Y (4 at 3.62 and 4 at 3.63 Å)", "Fe": "1 Fe at 2.19 Å and 8 Y (2 at 2.78, 4 at 2.97 and 2 at 3.53 Å)", "In": "12 Y at 3.48 Å [icosahedron]"}, "lowest_mixture_of_other_formulas": [{"formula": "Y6Fe13In", "space_group": "I4/mcm", "share_of_atoms": 0.486, "formation_energy_eV_per_atom": -0.111, "structure_is_by_analogy": true}, {"formula": "Y", "share_of_atoms": 0.429}, {"formula": "Y2In", "space_group": "P6_3/mmc", "share_of_atoms": 0.085, "formation_energy_eV_per_atom": -0.495, "structure_is_from": "the Materials Project"}], "energy_above_that_mixture_meV_per_atom": 83}, "run_times": {"relaxation_and_ground_state": ["The learned potential PET-OMat, first guess at the structure, which DFT may not use (19 atoms): 8 s on 4 vCPUs (Intel Xeon).", "r²SCAN single point, 2 runs (19 atoms): 19 s (5×5×5 k-mesh, light settings) and 25 s (3×3×3 k-mesh, spin-polarised) on 4 vCPUs (Intel Xeon).", "r²SCAN single point, 15 runs (spin-polarised): from 11 s to 2.5 min (both of those: 19 atoms, 5×5×5 k-mesh, light settings) on 16 vCPUs, summing to 11 min.", "r²SCAN relaxation, 2 runs (spin-polarised, 5 steps): 17 s (19 atoms, 5×5×5 k-mesh) and 1.9 min (38 atoms, 54 k-points) on 16 vCPUs.", "r²SCAN single point with band energies (19 atoms, 6×6×6 k-mesh, bands at 35 k-points, spin-polarised): 39 s on 16 vCPUs (Intel Xeon).", "Together these used 3.8 vCPU-hours."]}}